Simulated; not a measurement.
{"formula": "MgSnN2", "space_group": "I-42d", "property": "Pockels effect", "method": {"name": "r²SCAN perturbation theory for χ⁽²⁾, the Raman tensors, the Born charges and the vibrations at Γ, in a clamped cell at 0 K and at low optical frequency", "program": "The DFT code, with our own scripts for combining those by Veithen, Gonze and Ghosez's formula", "known_error": "In our tests on three crystals whose gaps in r²SCAN are under 1.5 eV, CdSe's r was 0.9 times the measured one, GaAs's 1.4 times, and CuCl's had the wrong sign."}, "notes": ["r is in Voigt's notation, with x, y and z along a, b and c. Symmetry gives the entries that aren't listed, and all change sign in the inverted crystal.", "Each largest value is over all polarisations of the light and directions of the field. The field's sense, which isn't given, is the one that makes r positive, and its parts' signs follow that.", "A field E changes the refractive index n by −n³rE/2.", "A direction in square brackets is a lattice vector's.", "The values leave out spin–orbit coupling.", "The remaining notes are on the crystal's structure and ground state.", "The gap in r²SCAN is typically 20 to 30% too narrow, by our tests."], "structure": {"cell": {"a": 4.83, "c": 9.564}, "sites": [["Mg", "4a", 0, 0, 0], ["Sn", "4b", 0, 0, 0.5], ["N", "8d", 0.254, 0.25, 0.125]], "relaxed_in": "r²SCAN", "starting_structure": "a calculated one from the Open Quantum Materials Database"}, "values": {"largest_r_pm_per_V": 0.49, "largest_n3r_pm_per_V": 6.31, "largest_n3r_over_the_permittivity_along_the_field_pm_per_V": 0.62, "of_the_largest_r": {"light_polarised": "along [110]", "field": "along c", "electrons_part_pm_per_V": -0.79, "ions_part_pm_per_V": 1.28, "clamped_permittivity_along_the_field": 10.2, "vibrations_that_give_most": [{"frequency_cm-1": 492, "part_pm_per_V": 0.86, "kinetic_energy": "72% on N and 26% on Mg"}, {"frequency_cm-1": 621, "part_pm_per_V": 0.56, "kinetic_energy": "95% on N"}]}, "of_the_largest_n3r_over_the_permittivity": {"light_polarised": "at θ = 72° from z and φ = 45° from x", "field": "at θ = 27° from z and φ = 45° from x", "refractive_index": 2.357, "r_pm_per_V": 0.48, "electrons_part_pm_per_V": -0.84, "ions_part_pm_per_V": 1.31, "clamped_permittivity_along_the_field": 10.0, "vibrations_that_give_most": [{"frequency_cm-1": 492, "part_pm_per_V": 0.69, "kinetic_energy": "72% on N and 26% on Mg"}, {"frequency_cm-1": 621, "part_pm_per_V": 0.45, "kinetic_energy": "95% on N"}]}, "r_pm_per_V": {"r63": 0.49, "r41": 0.31}, "electrons_parts_pm_per_V": {"r63": -0.79, "r41": -0.74}, "ions_parts_pm_per_V": {"r63": 1.28, "r41": 1.05}, "refractive_indices_for_light_polarised": {"across c": 2.35, "along c": 2.43}}, "ground_state": {"method": "r²SCAN", "program": "dft", "energy_above_hull_meV_per_atom": 21, "magnetic_order": "none"}, "notes_on_the_results": {"notes": ["The electrons' response keeps r²SCAN's own gap, which is about 1.5 eV on its k-mesh, though a mesh can miss the band edges. The cell is clamped, as above its acoustic resonances, so the part that a piezoelectric strain adds is left out.", "The product n³r is largest for about the same light and field as r.", "The remaining notes are on the crystal's structure and ground state.", "The crystal lies 21 meV per atom above another structure of this formula, one from the Materials Project in space group Pna2_1."]}, "run_times": {"this_property": ["r²SCAN DFPT Raman tensors and χ⁽²⁾ with their ground state (8 atoms, 5×5×5 k-mesh, 9×9×9 k-mesh for the density and further k-points of its own for the field's response): 85 s on 16 vCPUs (AMD EPYC).", "r²SCAN DFPT Γ-point phonons, permittivity and Born charges with their ground state (8 atoms, 200 k-points, further k-points of its own for the field's response): 28 s on 16 vCPUs (AMD EPYC).", "Together these used 30 vCPU-minutes."]}}